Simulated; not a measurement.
{"formula": "MoCr2PtN", "space_group": "P4/mmm", "property": "plasma frequency and Fermi velocity", "method": {"name": "r²SCAN", "program": "The DFT code and BoltzTraP2 26.3.1", "known_error": "In our tests on 28 metals, its plasma frequencies missed the measured ones by 13% in the median and were mostly too high, most of all in the magnets Fe and FeSn, at 1.7 and 2.6 times the measured."}, "notes": ["BoltzTraP2 interpolated the bands from 1296 irreducible k-points. The sums over the Fermi surface are at 300 K, without spin–orbit coupling. The plasma frequency is Drude's, unscreened. All electrons are taken to have one mean free path λ, which isn't calculated. Correlations that make electrons heavier are left out.", "These are the figures of the magnetic order that is given, and can change much with that order.", "The remaining notes are on the crystal's structure and ground state.", "r²SCAN can give a metal moments that are too large, or that the real one lacks, and can choose the wrong order."], "values": {"plasma_frequency_eV": 4.66, "rms_fermi_velocity_1e5_m_per_s": 4.22, "resistivity_times_mean_free_path_1e-16_ohm_m2": 10.6, "lowest_plasma_frequency_eV": 4.49, "highest_plasma_frequency_eV": 4.98, "resistivity_times_mean_free_path_along_best_axis_1e-16_ohm_m2": 9.27, "resistivity_times_mean_free_path_along_worst_axis_1e-16_ohm_m2": 11.4}, "structure": {"cell": {"a": 3.943, "c": 4.062}, "sites": [["Mo", "1a", 0, 0, 0], ["Cr", "2e", 0, 0.5, 0.5], ["Pt", "1c", 0.5, 0.5, 0], ["N", "1b", 0, 0, 0.5]], "relaxed_in": "r²SCAN", "starting_structure": "a calculated one from the Alexandria database"}, "ground_state": {"method": "r²SCAN", "program": "dft", "energy_above_hull_meV_per_atom": 117, "magnetic_order": "antiferromagnetic"}, "notes_on_the_results": {"notes": ["The plasma frequency is 4.49 eV in the ab plane and 4.98 along c, with a root mean square of 4.66. On their own k-mesh, these sums have 0.59 states per eV and atom at the Fermi level.", "The resistivity times λ is 11.4 × 10⁻¹⁶ Ω m² in the ab plane and 9.27 along c, with a harmonic mean of 10.6."]}, "run_times": {"this_property": ["r²SCAN single point with band energies, 6 runs (5 atoms, 1,296 k-points, spin-polarised): from 7 s (bands at 200 k-points) to 13 s (bands at 648 k-points) on 16 vCPUs (AMD EPYC), summing to 63 s.", "BoltzTraP2, band interpolation and Boltzmann transport, 3 runs (5 atoms, 10 bands): from 13 s (200 irreducible k-points) to 17 s (1,296 irreducible k-points) on 4 vCPUs (Intel Xeon), summing to 43 s.", "Together these used 20 vCPU-minutes."]}}